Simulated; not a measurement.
{"formula": "CuAuF6", "space_group": "R-3", "property": "electronic permittivity and Born charges", "method": {"name": "HSE06 perturbation theory, with the ions held, on the structure from r²SCAN, in its magnetic order", "program": "dft", "known_error": "In our tests of HSE06 on 15 magnetic insulators, beside four in which it gave no value or didn't finish, the electronic permittivity was typically 6% from the measured one, and no crystal's mean error was much over 10%, except in two compounds of Eu, whose values were 20 and 51% too high, but no tested crystal had a moment on a 4d or 5d metal."}, "notes": ["The indices and the reflectance, at normal incidence, hold well below the gap and above the vibrations, and the polarisability is by Clausius and Mossotti's relation. A single permittivity is a mean over directions, and the single index and the reflectance follow from the mean electronic permittivity. The principal indices are listed lowest first, and the birefringence is their spread.", "Tensors have x along a and y in the plane of a and b, and a Born tensor is that of the atom at its site's listed position, with a row for each direction of the field.", "The structure's stability wasn't tested in HSE06.", "The values leave out spin–orbit coupling.", "The remaining notes are on the crystal's structure and ground state.", "r²SCAN can choose the wrong magnetic order, or give one to a crystal that really has none."], "caution": "Some of these results are doubtful; see the notes after them.", "values": {"electronic_permittivity": 7.62, "refractive_index": 2.76, "principal_refractive_indices": [2.703, 2.703, 2.872], "birefringence": 0.17, "reflectance_below_the_gap": 0.219, "electronic_polarisability_Å3_per_formula_unit": 17.1, "electronic_permittivity_tensor": [[7.3, 0, 0], [0, 7.3, 0], [0, 0, 8.25]], "born_charges_e": [{"site": "Cu", "mean": 3.86, "tensor": [[3.72, 1.92, 0], [-1.92, 3.72, 0], [0, 0, 4.15]]}, {"site": "Au", "mean": 3.89, "tensor": [[3.78, 0.36, 0], [-0.36, 3.78, 0], [0, 0, 4.11]]}, {"site": "F", "mean": -1.29, "tensor": [[-1.38, -1.16, 1.13], [-0.4, -1.12, 0.55], [0.82, 1.08, -1.38]]}]}, "structure": {"cell": {"a": 5.113, "c": 13.816}, "sites": [["Cu", "3a", 0, 0, 0], ["Au", "3b", 0, 0, 0.5], ["F", "18f", 0.0136, 0.3806, 0.7467]], "relaxed_in": "r²SCAN", "starting_structure": "a calculated one from the Open Quantum Materials Database"}, "ground_state": {"method": "r²SCAN", "program": "dft", "energy_above_hull_meV_per_atom": 41, "magnetic_order": "ferrimagnetic"}, "notes_on_the_results": {"notes": ["Where the gap without exact exchange is narrow or closed, as it is here, HSE06's electronic permittivity can be far off.", "The remaining notes are on the crystal's structure and ground state.", "Without a U, the gap in r²SCAN of a compound with moments on an open d shell can be several times too narrow."]}, "run_times": {"this_property": ["HSE06 single point (8 atoms, 98 k-points, spin-polarised): 25 s on 16 vCPUs (AMD EPYC).", "HSE06 DFPT permittivity and Born charges with their ground state (8 atoms, 98 k-points, further k-points of its own for the field's response, spin-polarised): 8.8 min on 32 vCPUs (AMD EPYC).", "Together these used 4.8 vCPU-hours."]}}